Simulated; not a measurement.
{"formula": "CuFeAlO4", "space_group": "P4_122", "property": "lattice thermal conductivity", "of": {"temperature_K": 300}, "method": {"name": "the phonons' Boltzmann equation with three-phonon, four-phonon and isotope scattering but none by electrons or spins, and wave-like tunnelling between branches, on forces from r²SCAN+U", "program": "The DFT code, phono3py 4.13 and FourPhonon 1.3, with our own scripts for the force constants", "known_error": "In our test of r²SCAN near 300 K on 44 crystals that are bonded in three dimensions, it lay typically 13% above single crystals' measured values and 50% above polycrystals', and one in ten was off by a factor of 2. None of those was a metal or a magnet, or held hydrogen."}, "notes": ["The crystal is taken as perfectly ordered, and any mixing of its elements on one kind of site, as in a solid solution, would usually lower the conductivity, and greatly if their masses differ widely.", "The conductivity is a mean over directions, for the perfect lattice as it is at 0 K, whether or not that survives to this temperature.", "The force constants were fitted to the forces in 50 randomly displaced supercells, without the long-range forces of Born charges, which need a gap.", "The forces are those of the ferrimagnetic state that was calculated, at 0 K. Heat that the spins carry is left out, and so is their scattering of phonons. That scattering would lower the lattice's part, above all where the spins are disordered.", "The strongest bonds set the cubic forces' share, which says little of a loosely held atom.", "The carriers' medians are weighted by the heat that each mode carries, and that of the free path needn't be the product of the other two. These medians follow whichever modes still carry the heat, so more scattering can raise them.", "Branches are counted from the lowest at each wavevector.", "The phonons' mesh has 245 wavevectors, and a listed mode's share of the heat is that of all its equivalent wavevectors together. The modes nearest Γ also stand for the longer waves that the mesh misses, so their shares, and those of the lowest frequencies, depend on the mesh.", "Tunnelling between branches is in the conductivity, and is left out of the shares of the heat and of the medians.", "The heat capacity and the diffusivity too are the vibrations' alone.", "The supercells' electrons are smeared by 0.2 eV, which weakens any anomaly that comes from the Fermi surface.", "Wavevectors q are in the reciprocal axes of the conventional cell.", "The remaining notes are on the crystal's structure and ground state.", "r²SCAN binds monovalent Cu in oxides too weakly against divalent Cu and the metal, by about 0.1 eV for each Cu atom in our test against measurement. So it makes Cu₂O unstable against CuO and Cu, though the real one is stable.", "r²SCAN+U can choose the wrong magnetic order, or give one to a crystal that really has none."], "caution": "Some of these results are doubtful; see the notes after them.", "structure": {"cell": {"a": 5.982, "c": 7.785}, "sites": [["Cu", "4c", 0.255, 0.255, 0.375], ["Fe", "4a", 0, 0.255, 0], ["Al", "4b", 0.5, 0.2557, 0], ["O", "8d", 0.0387, 0.263, 0.744], ["O", "8d", 0.2623, 0.4693, 0.9931]], "relaxed_in": "r²SCAN+U (U = 2.5 eV on Fe)", "starting_structure": "a calculated one from the Open Quantum Materials Database"}, "values": {"conductivity_W_per_m_K": 3.8, "conductivity_by_axis_W_per_m_K": {"a": 3.8, "b": 3.8, "c": 4.1}, "isotopically_pure_conductivity_W_per_m_K": 3.9, "conductivity_in_100_nm_grains_W_per_m_K": 2.7, "conductivity_by_axis_within_one_100_nm_grain_W_per_m_K": {"a": 2.7, "b": 2.7, "c": 2.8}, "frequency_below_which_heat_is_carried_in_100_nm_grains_cm-1": {"50%": 73, "90%": 259}, "percent_of_heat_by_the_lowest_three_branches_in_100_nm_grains": 58, "lattice_thermal_diffusivity_mm2_per_s": 1.2, "isochoric_heat_capacity_MJ_per_m3_K": 3.12, "heat_carriers": {"median_free_path_nm": 38, "median_speed_km_per_s": 3.7, "median_lifetime_ps": 9.3, "percent_of_heat_capacity_that_carries_half_the_heat": 0.25}, "frequency_below_which_heat_is_carried_cm-1": {"50%": 54, "90%": 194}, "percent_of_heat_by_frequency_cm-1": {"0 to 50": 46, "50 to 100": 28, "100 to 150": 13, "150 to 200": 3, "200 to 250": 3, "250 to 300": 1, "300 to 350": 1, "over 350": 4}, "percent_of_heat_by_branch": {"1": 30, "2": 30, "3": 13, "4": 1, "5": 4, "6": 2, "7 to 84": 20}, "modes_that_carry_the_most_heat": [{"branch": 1, "at": "q = (1/7, 0, 0)", "equivalent_wavevectors": 4, "frequency_cm-1": 31, "speed_km_per_s": 3.9, "lifetime_ps": 60, "percent_of_heat": 12.6}, {"branch": 2, "at": "q = (1/7, 0, 1/5)", "equivalent_wavevectors": 8, "frequency_cm-1": 47, "speed_km_per_s": 3.8, "lifetime_ps": 24, "percent_of_heat": 9.1}, {"branch": 2, "at": "q = (1/7, 0, 0)", "equivalent_wavevectors": 4, "frequency_cm-1": 34, "speed_km_per_s": 4.0, "lifetime_ps": 29, "percent_of_heat": 6.3}, {"branch": 1, "at": "q = (0, 0, 1/5)", "equivalent_wavevectors": 2, "frequency_cm-1": 36, "speed_km_per_s": 4.1, "lifetime_ps": 44, "percent_of_heat": 5.6}, {"branch": 3, "at": "q = (1/7, 0, 0)", "equivalent_wavevectors": 4, "frequency_cm-1": 60, "speed_km_per_s": 6.7, "lifetime_ps": 8.8, "percent_of_heat": 5.5}, {"branch": 2, "at": "q = (0, 0, 1/5)", "equivalent_wavevectors": 2, "frequency_cm-1": 37, "speed_km_per_s": 4.2, "lifetime_ps": 40, "percent_of_heat": 5.4}, {"branch": 3, "at": "q = (1/7, 1/7, 0)", "equivalent_wavevectors": 4, "frequency_cm-1": 85, "speed_km_per_s": 6.9, "lifetime_ps": 5.2, "percent_of_heat": 3.0}, {"branch": 1, "at": "q = (1/7, 0, 1/5)", "equivalent_wavevectors": 8, "frequency_cm-1": 34, "speed_km_per_s": 2.6, "lifetime_ps": 15, "percent_of_heat": 2.5}], "heat_capacity_weighted_anharmonic_linewidth_percent_of_frequency": 3.3, "cubic_forces_at_classical_thermal_displacements_percent_of_harmonic": 16, "four_phonon_percent_of_heat_carrying_phonons_scattering": 5, "tunnelling_percent_of_conductivity": 20}, "ground_state": {"method": "r²SCAN+U", "program": "dft", "energy_above_hull_meV_per_atom": 87, "magnetic_order": "ferrimagnetic", "kind_of_order_is_decided_in_this_method": false}, "notes_on_the_results": {"notes": ["In r²SCAN+U the crystal has no gap, or one of under 0.1 eV. Heat that electrons carry, which is most of a good metal's, is left out, and so is their scattering of phonons. In our test, InAs, InSb and black phosphorus, whose calculated gaps are under 0.1 eV, came within 13% of their measured conductivities. Cu, TiC and θ-TaN came within 15% of the lattice's part in published calculations that have that scattering, but W was 4 times as high. Al was about 2 to 3.5 times as high as published even without it. TiN, HfN, TaC and NbC, which were checked for their high values, were 4 to 9 times as high as published lattice parts.", "The conductivity would be 5% higher without four-phonon scattering, and unchanged in the relaxation-time approximation.", "Our own correction for the longest sound waves, which phono3py's mesh samples poorly, gives 18% of the conductivity.", "The grains' walls are taken to scatter every phonon. The conductivity in grains includes 0.77 W/(m K) of tunnelling, which was calculated again with the walls' scattering added to the modes' widths. The values by axis within one grain include tunnelling.", "Tunnelling isn't calculated again for the mean values without four-phonon scattering and with one isotope of each element, but is held at 0.77 W/(m K).", "By the fitted force constants, the lowest optical mode at Γ is 87 cm⁻¹, moving the atoms mostly along c, with 63% of its kinetic energy on Cu, 18% on O and 13% on Fe; and the lowest mode of the waves that double the cell, at M, is 63 cm⁻¹, with 72% of its kinetic energy on Cu and 21% on Fe. A mode can be low because its atoms are heavy, so these shares needn't show which atom is held most loosely. But a separate calculation by frozen waves gave 57 cm⁻¹ for the lowest optical mode at Γ. So at least one of the two calculations is off there, and the conductivity may be too.", "A separate calculation of its harmonic spectrum, by frozen waves, found no imaginary mode at its own wavevectors.", "The remaining notes are on the crystal's structure and ground state.", "The magnetic order is undecided, since the lowest states are too close to rank with confidence.", "The gap depends on the order: in r²SCAN+U and on the same k-points, another state, with opposed spins and no net moment, has a gap of 0.35 eV.", "The crystal comes out as a metal with its U, which suits insulators: a U favours moments, and an order of charges or orbitals that would open a gap can be missed."]}, "run_times": {"this_property": ["Drawing of randomly displaced supercells: 3 s on 4 vCPUs (AMD EPYC).", "r²SCAN+U single point, 54 runs (spin-polarised): from 1.7 min (84 atoms, 24 k-points) to 18 min (140 atoms, 36 k-points) on 16 vCPUs (Intel Xeon), summing to 4.6 h.", "phono3py and FourPhonon, phonon Boltzmann transport with three-phonon scattering and randomly sampled four-phonon processes, after a fit of force constants to given forces (28 atoms, 245 three-phonon q-points): 5.0 min on 16 vCPUs (AMD EPYC).", "Together these used 75 vCPU-hours."]}}